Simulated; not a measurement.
{"series": "A film of wurtzite Al₀.₆₇Sc₀.₃₃N (0001), 16 cation planes thick, at the polar bulk's lattice, between two like electrodes", "what_changes": "both electrodes", "about": "These values are gathered from the members' own records, and the series may have further members that aren't given here. A pair of members is compared in the methods that have both. The methods disagree on it if two put it in opposite orders, each by more than any stated margin, and it's otherwise too close to tell if one is within that margin. Signs are counted likewise. A percentage is null where the mean size is within the margin. Agreement between methods doesn't show that they're right.", "quantities": [{"quantity": "the electron barrier at the top electrode, with the polarisation pointing towards it, with HSE06's band edges, in eV", "methods_and_checks": ["Each is a shorted, periodic stack at 0 K, relaxed in r²SCAN+rVV10 in VASP from one domain, with interfaces that the learned potential PET-MAD proposed. The other methods are single points on that structure. The electrodes are strained onto the film, by amounts and in cells that can differ between members. An alloy is one ordered arrangement. A stack with an electrode of pure Fe, Co or Ni has collinear spin, and any other has no spin, even if it's magnetic. A barrier is the distance from the Fermi level to the film's band edge, extrapolated to its outermost cations along the straight line of the electrostatic potential at its middle's atoms, whose slope is the field. In a polar (001) fluorite that line is fitted with a tail from each face, which falls to 31% a plane, so its field is the one that the middle would have without the faces' distortions. The values with HSE06's edges are r²SCAN+rVV10's, moved by HSE06's shift of the edge in the film's bulk, so for one bulk their changes are r²SCAN+rVV10's own. These ideal interfaces miss our marks against measured ones, which are rough, oxidised and full of defects. Our 52 barriers with HSE06's edges are a mean of 0.6 eV (28%) off, counting three that we couldn't calculate as wholly wrong, and their changes between electrodes 0.47 eV (94%), with 71% of signs right. In GaN the Fermi level always came out too near the valence band, by up to 1.2 eV. In our own tests, HSE06 in the whole stack differed from its edges alone by a mean of 0.15 eV, and by up to 0.7 (25%). An electrode twice as thick moved two stacks' barriers by up to 0.07 eV (3%), and Quantum ESPRESSO matched VASP's PBEsol barriers to a mean of 0.01 eV (under 1%). Faces of nearly the same energy can have very different barriers, and the search can miss a lower one. Between HfO₂, Hf₀.₅Zr₀.₅O₂ and ZrO₂ on one electrode, beyond the usual shift between those films, 30% of the barriers differed by over 0.25 eV (14% of their mean), and the worst by 2.5 eV, which can reverse the change on switching. So such a difference may come from the face that was found, and not from the film or electrode."], "members": [{"member": "Al(111)", "note": "Its cell has 28 Å², with an electrode strained by up to 1%. It has doubts on a distorted electrode.", "HSE06's edges on r²SCAN+rVV10's line-up": 1.45}, {"member": "Pt(111)", "note": "Its cell has 28 Å², with an electrode strained by up to 2%.", "HSE06's edges on r²SCAN+rVV10's line-up": 2.53}, {"member": "Ti-ended TiN(111)", "note": "Its cell has 28 Å², with an electrode strained by up to 6%.", "HSE06's edges on r²SCAN+rVV10's line-up": 2.1}]}, {"quantity": "the electron barrier at the top electrode, with the polarisation pointing towards it, in eV", "methods_and_checks": ["Each is a shorted, periodic stack at 0 K, relaxed in r²SCAN+rVV10 in VASP from one domain, with interfaces that the learned potential PET-MAD proposed. The other methods are single points on that structure. The electrodes are strained onto the film, by amounts and in cells that can differ between members. An alloy is one ordered arrangement. A stack with an electrode of pure Fe, Co or Ni has collinear spin, and any other has no spin, even if it's magnetic. A barrier is the distance from the Fermi level to the film's band edge, extrapolated to its outermost cations along the straight line of the electrostatic potential at its middle's atoms, whose slope is the field. In a polar (001) fluorite that line is fitted with a tail from each face, which falls to 31% a plane, so its field is the one that the middle would have without the faces' distortions. These ideal interfaces miss our marks against measured ones, which are rough, oxidised and full of defects. Our 52 barriers with HSE06's edges are a mean of 0.6 eV (28%) off, counting three that we couldn't calculate as wholly wrong, and their changes between electrodes 0.47 eV (94%), with 71% of signs right. In GaN the Fermi level always came out too near the valence band, by up to 1.2 eV. In our own tests, HSE06 in the whole stack differed from its edges alone by a mean of 0.15 eV, and by up to 0.7 (25%). An electrode twice as thick moved two stacks' barriers by up to 0.07 eV (3%), and Quantum ESPRESSO matched VASP's PBEsol barriers to a mean of 0.01 eV (under 1%). Faces of nearly the same energy can have very different barriers, and the search can miss a lower one. Between HfO₂, Hf₀.₅Zr₀.₅O₂ and ZrO₂ on one electrode, beyond the usual shift between those films, 30% of the barriers differed by over 0.25 eV (14% of their mean), and the worst by 2.5 eV, which can reverse the change on switching. So such a difference may come from the face that was found, and not from the film or electrode."], "members": [{"member": "Al(111)", "note": "Its cell has 28 Å², with an electrode strained by up to 1%. It has doubts on a distorted electrode.", "r²SCAN+rVV10": 1.11, "PBEsol": 0.85, "LDA": 0.78, "RPBE": 0.97, "TASK": 1.47}, {"member": "Pt(111)", "note": "Its cell has 28 Å², with an electrode strained by up to 2%.", "r²SCAN+rVV10": 2.19, "PBEsol": 1.85, "LDA": 1.8, "RPBE": 1.96, "TASK": 2.7}, {"member": "Ti-ended TiN(111)", "note": "Its cell has 28 Å², with an electrode strained by up to 6%.", "r²SCAN+rVV10": 1.76, "PBEsol": 1.46, "LDA": 1.41, "RPBE": 1.58, "TASK": 2.1}], "agreement": {"margin": 0.05, "all methods": {"on_each_member's_sign": {"agree": 3, "disagree": 0}, "on_each_pair's_order": {"agree": 3, "disagree": 0}}, "PBEsol against r²SCAN+rVV10": {"on_each_member's_sign": {"agree": 3, "disagree": 0}, "on_each_pair's_order": {"agree": 3, "disagree": 0}, "mean_difference": -0.3, "mean_absolute_difference_as_percent_of_the_mean_size": 17.8, "mean_absolute_difference_in_changes_between_members_as_percent_of_their_mean_size": 7.4}, "LDA against r²SCAN+rVV10": {"on_each_member's_sign": {"agree": 3, "disagree": 0}, "on_each_pair's_order": {"agree": 3, "disagree": 0}, "mean_difference": -0.357, "mean_absolute_difference_as_percent_of_the_mean_size": 21.1, "mean_absolute_difference_in_changes_between_members_as_percent_of_their_mean_size": 5.6}, "RPBE against r²SCAN+rVV10": {"on_each_member's_sign": {"agree": 3, "disagree": 0}, "on_each_pair's_order": {"agree": 3, "disagree": 0}, "mean_difference": -0.183, "mean_absolute_difference_as_percent_of_the_mean_size": 10.9, "mean_absolute_difference_in_changes_between_members_as_percent_of_their_mean_size": 8.3}, "TASK against r²SCAN+rVV10": {"on_each_member's_sign": {"agree": 3, "disagree": 0}, "on_each_pair's_order": {"agree": 3, "disagree": 0}, "mean_difference": 0.403, "mean_absolute_difference_as_percent_of_the_mean_size": 23.9, "mean_absolute_difference_in_changes_between_members_as_percent_of_their_mean_size": 15.7}}}, {"quantity": "the electron barrier at the top electrode, with the polarisation pointing away from it, with HSE06's band edges, in eV", "methods_and_checks": ["Each is a shorted, periodic stack at 0 K, relaxed in r²SCAN+rVV10 in VASP from one domain, with interfaces that the learned potential PET-MAD proposed. The other methods are single points on that structure. The electrodes are strained onto the film, by amounts and in cells that can differ between members. An alloy is one ordered arrangement. A stack with an electrode of pure Fe, Co or Ni has collinear spin, and any other has no spin, even if it's magnetic. A barrier is the distance from the Fermi level to the film's band edge, extrapolated to its outermost cations along the straight line of the electrostatic potential at its middle's atoms, whose slope is the field. In a polar (001) fluorite that line is fitted with a tail from each face, which falls to 31% a plane, so its field is the one that the middle would have without the faces' distortions. The values with HSE06's edges are r²SCAN+rVV10's, moved by HSE06's shift of the edge in the film's bulk, so for one bulk their changes are r²SCAN+rVV10's own. These ideal interfaces miss our marks against measured ones, which are rough, oxidised and full of defects. Our 52 barriers with HSE06's edges are a mean of 0.6 eV (28%) off, counting three that we couldn't calculate as wholly wrong, and their changes between electrodes 0.47 eV (94%), with 71% of signs right. In GaN the Fermi level always came out too near the valence band, by up to 1.2 eV. In our own tests, HSE06 in the whole stack differed from its edges alone by a mean of 0.15 eV, and by up to 0.7 (25%). An electrode twice as thick moved two stacks' barriers by up to 0.07 eV (3%), and Quantum ESPRESSO matched VASP's PBEsol barriers to a mean of 0.01 eV (under 1%). Faces of nearly the same energy can have very different barriers, and the search can miss a lower one. Between HfO₂, Hf₀.₅Zr₀.₅O₂ and ZrO₂ on one electrode, beyond the usual shift between those films, 30% of the barriers differed by over 0.25 eV (14% of their mean), and the worst by 2.5 eV, which can reverse the change on switching. So such a difference may come from the face that was found, and not from the film or electrode."], "members": [{"member": "Al(111)", "note": "Its cell has 28 Å², with an electrode strained by up to 1%. It has doubts on a distorted electrode.", "HSE06's edges on r²SCAN+rVV10's line-up": 1.25}, {"member": "Pt(111)", "note": "Its cell has 28 Å², with an electrode strained by up to 2%.", "HSE06's edges on r²SCAN+rVV10's line-up": 2.2}, {"member": "Ti-ended TiN(111)", "note": "Its cell has 28 Å², with an electrode strained by up to 6%.", "HSE06's edges on r²SCAN+rVV10's line-up": 0.98}]}, {"quantity": "the electron barrier at the top electrode, with the polarisation pointing away from it, in eV", "methods_and_checks": ["Each is a shorted, periodic stack at 0 K, relaxed in r²SCAN+rVV10 in VASP from one domain, with interfaces that the learned potential PET-MAD proposed. The other methods are single points on that structure. The electrodes are strained onto the film, by amounts and in cells that can differ between members. An alloy is one ordered arrangement. A stack with an electrode of pure Fe, Co or Ni has collinear spin, and any other has no spin, even if it's magnetic. A barrier is the distance from the Fermi level to the film's band edge, extrapolated to its outermost cations along the straight line of the electrostatic potential at its middle's atoms, whose slope is the field. In a polar (001) fluorite that line is fitted with a tail from each face, which falls to 31% a plane, so its field is the one that the middle would have without the faces' distortions. These ideal interfaces miss our marks against measured ones, which are rough, oxidised and full of defects. Our 52 barriers with HSE06's edges are a mean of 0.6 eV (28%) off, counting three that we couldn't calculate as wholly wrong, and their changes between electrodes 0.47 eV (94%), with 71% of signs right. In GaN the Fermi level always came out too near the valence band, by up to 1.2 eV. In our own tests, HSE06 in the whole stack differed from its edges alone by a mean of 0.15 eV, and by up to 0.7 (25%). An electrode twice as thick moved two stacks' barriers by up to 0.07 eV (3%), and Quantum ESPRESSO matched VASP's PBEsol barriers to a mean of 0.01 eV (under 1%). Faces of nearly the same energy can have very different barriers, and the search can miss a lower one. Between HfO₂, Hf₀.₅Zr₀.₅O₂ and ZrO₂ on one electrode, beyond the usual shift between those films, 30% of the barriers differed by over 0.25 eV (14% of their mean), and the worst by 2.5 eV, which can reverse the change on switching. So such a difference may come from the face that was found, and not from the film or electrode."], "members": [{"member": "Al(111)", "note": "Its cell has 28 Å², with an electrode strained by up to 1%. It has doubts on a distorted electrode.", "r²SCAN+rVV10": 0.91, "PBEsol": 0.68, "LDA": 0.63, "RPBE": 0.79, "TASK": 1.22}, {"member": "Pt(111)", "note": "Its cell has 28 Å², with an electrode strained by up to 2%.", "r²SCAN+rVV10": 1.86, "PBEsol": 1.54, "LDA": 1.51, "RPBE": 1.65, "TASK": 2.35}, {"member": "Ti-ended TiN(111)", "note": "Its cell has 28 Å², with an electrode strained by up to 6%.", "r²SCAN+rVV10": 0.64, "PBEsol": 0.48, "LDA": 0.46, "RPBE": 0.56, "TASK": 0.88}], "agreement": {"margin": 0.05, "all methods": {"on_each_member's_sign": {"agree": 3, "disagree": 0}, "on_each_pair's_order": {"agree": 3, "disagree": 0}}, "PBEsol against r²SCAN+rVV10": {"on_each_member's_sign": {"agree": 3, "disagree": 0}, "on_each_pair's_order": {"agree": 3, "disagree": 0}, "mean_difference": -0.237, "mean_absolute_difference_as_percent_of_the_mean_size": 20.8, "mean_absolute_difference_in_changes_between_members_as_percent_of_their_mean_size": 13.1}, "LDA against r²SCAN+rVV10": {"on_each_member's_sign": {"agree": 3, "disagree": 0}, "on_each_pair's_order": {"agree": 3, "disagree": 0}, "mean_difference": -0.27, "mean_absolute_difference_as_percent_of_the_mean_size": 23.8, "mean_absolute_difference_in_changes_between_members_as_percent_of_their_mean_size": 13.9}, "RPBE against r²SCAN+rVV10": {"on_each_member's_sign": {"agree": 3, "disagree": 0}, "on_each_pair's_order": {"agree": 3, "disagree": 0}, "mean_difference": -0.137, "mean_absolute_difference_as_percent_of_the_mean_size": 12.0, "mean_absolute_difference_in_changes_between_members_as_percent_of_their_mean_size": 10.7}, "TASK against r²SCAN+rVV10": {"on_each_member's_sign": {"agree": 3, "disagree": 0}, "on_each_pair's_order": {"agree": 3, "disagree": 0}, "mean_difference": 0.347, "mean_absolute_difference_as_percent_of_the_mean_size": 30.5, "mean_absolute_difference_in_changes_between_members_as_percent_of_their_mean_size": 20.5}}}, {"quantity": "the upward polarisation in the film's middle, as a share of the bulk's at the same strain, after relaxing from the upward state", "methods_and_checks": ["Each is a shorted, periodic stack at 0 K, relaxed in r²SCAN+rVV10 in VASP from one domain, with interfaces that the learned potential PET-MAD proposed. The other methods are single points on that structure. The electrodes are strained onto the film, by amounts and in cells that can differ between members. An alloy is one ordered arrangement. A stack with an electrode of pure Fe, Co or Ni has collinear spin, and any other has no spin, even if it's magnetic. The barriers' changes on switching also miss our mark. Eight are a mean of 0.7 eV (130%) from measured ones, which is worse than guessing no change. SrRuO₃'s screening length on BaTiO₃ is 2.1 and 3.4 times two measured ones. An electrode twice as thick moved two stacks' changes by 0.05 eV (14 and 10%). Faces of nearly the same energy can have very different barriers, and the search can miss a lower one. Between HfO₂, Hf₀.₅Zr₀.₅O₂ and ZrO₂ on one electrode, beyond the usual shift between those films, 30% of the barriers differed by over 0.25 eV (14% of their mean), and the worst by 2.5 eV, which can reverse the change on switching. So such a difference may come from the face that was found, and not from the film or electrode."], "members": [{"member": "Al(111)", "note": "Its cell has 28 Å², with an electrode strained by up to 1%. It has doubts on a distorted electrode.", "r²SCAN+rVV10": 1.01}, {"member": "Pt(111)", "note": "Its cell has 28 Å², with an electrode strained by up to 2%.", "r²SCAN+rVV10": 1.01}, {"member": "Ti-ended TiN(111)", "note": "Its cell has 28 Å², with an electrode strained by up to 6%.", "r²SCAN+rVV10": 1.03}]}, {"quantity": "the top electrode's electron barrier with the polarisation pointing away from it, less that with it pointing towards it, in eV", "methods_and_checks": ["Each is a shorted, periodic stack at 0 K, relaxed in r²SCAN+rVV10 in VASP from one domain, with interfaces that the learned potential PET-MAD proposed. The other methods are single points on that structure. The electrodes are strained onto the film, by amounts and in cells that can differ between members. An alloy is one ordered arrangement. A stack with an electrode of pure Fe, Co or Ni has collinear spin, and any other has no spin, even if it's magnetic. A barrier is the distance from the Fermi level to the film's band edge, extrapolated to its outermost cations along the straight line of the electrostatic potential at its middle's atoms, whose slope is the field. In a polar (001) fluorite that line is fitted with a tail from each face, which falls to 31% a plane, so its field is the one that the middle would have without the faces' distortions. A cubic electrode on a perovskite starts from one registry in both polarities, and otherwise each polarity has its own lowest interfaces. A change in their bonding can outweigh the imperfect screening, and reverse the sign. The barriers' changes on switching also miss our mark. Eight are a mean of 0.7 eV (130%) from measured ones, which is worse than guessing no change. SrRuO₃'s screening length on BaTiO₃ is 2.1 and 3.4 times two measured ones. An electrode twice as thick moved two stacks' changes by 0.05 eV (14 and 10%). Faces of nearly the same energy can have very different barriers, and the search can miss a lower one. Between HfO₂, Hf₀.₅Zr₀.₅O₂ and ZrO₂ on one electrode, beyond the usual shift between those films, 30% of the barriers differed by over 0.25 eV (14% of their mean), and the worst by 2.5 eV, which can reverse the change on switching. So such a difference may come from the face that was found, and not from the film or electrode."], "members": [{"member": "Al(111)", "note": "Its cell has 28 Å², with an electrode strained by up to 1%. It has doubts on a distorted electrode.", "r²SCAN+rVV10": -0.21, "PBEsol": -0.17, "LDA": -0.15, "RPBE": -0.18, "TASK": -0.25}, {"member": "Pt(111)", "note": "Its cell has 28 Å², with an electrode strained by up to 2%.", "r²SCAN+rVV10": -0.33, "PBEsol": -0.31, "LDA": -0.29, "RPBE": -0.31, "TASK": -0.34}, {"member": "Ti-ended TiN(111)", "note": "Its cell has 28 Å², with an electrode strained by up to 6%.", "r²SCAN+rVV10": -1.12, "PBEsol": -0.98, "LDA": -0.95, "RPBE": -1.02, "TASK": -1.22}], "agreement": {"margin": 0.05, "all methods": {"on_each_member's_sign": {"agree": 3, "disagree": 0}, "on_each_pair's_order": {"agree": 3, "disagree": 0}}, "PBEsol against r²SCAN+rVV10": {"on_each_member's_sign": {"agree": 3, "disagree": 0}, "on_each_pair's_order": {"agree": 3, "disagree": 0}, "mean_difference": 0.0667, "mean_absolute_difference_as_percent_of_the_mean_size": 12.0, "mean_absolute_difference_in_changes_between_members_as_percent_of_their_mean_size": 13.2}, "LDA against r²SCAN+rVV10": {"on_each_member's_sign": {"agree": 3, "disagree": 0}, "on_each_pair's_order": {"agree": 3, "disagree": 0}, "mean_difference": 0.09, "mean_absolute_difference_as_percent_of_the_mean_size": 16.3, "mean_absolute_difference_in_changes_between_members_as_percent_of_their_mean_size": 14.3}, "RPBE against r²SCAN+rVV10": {"on_each_member's_sign": {"agree": 3, "disagree": 0}, "on_each_pair's_order": {"agree": 3, "disagree": 0}, "mean_difference": 0.05, "mean_absolute_difference_as_percent_of_the_mean_size": 9.0, "mean_absolute_difference_in_changes_between_members_as_percent_of_their_mean_size": 8.8}, "TASK against r²SCAN+rVV10": {"on_each_member's_sign": {"agree": 3, "disagree": 0}, "on_each_pair's_order": {"agree": 3, "disagree": 0}, "mean_difference": -0.05, "mean_absolute_difference_as_percent_of_the_mean_size": 9.0, "mean_absolute_difference_in_changes_between_members_as_percent_of_their_mean_size": 9.9}}}, {"quantity": "the top electrode's effective screening length, in Å", "methods_and_checks": ["Each is a shorted, periodic stack at 0 K, relaxed in r²SCAN+rVV10 in VASP from one domain, with interfaces that the learned potential PET-MAD proposed. The other methods are single points on that structure. The electrodes are strained onto the film, by amounts and in cells that can differ between members. An alloy is one ordered arrangement. A stack with an electrode of pure Fe, Co or Ni has collinear spin, and any other has no spin, even if it's magnetic. A barrier is the distance from the Fermi level to the film's band edge, extrapolated to its outermost cations along the straight line of the electrostatic potential at its middle's atoms, whose slope is the field. In a polar (001) fluorite that line is fitted with a tail from each face, which falls to 31% a plane, so its field is the one that the middle would have without the faces' distortions. The effective screening length is ε₀ times the barrier's change on switching, over the displacement field's. A cubic electrode on a perovskite starts from one registry in both polarities, and otherwise each polarity has its own lowest interfaces. A change in their bonding can outweigh the imperfect screening, and reverse the sign. The barriers' changes on switching also miss our mark. Eight are a mean of 0.7 eV (130%) from measured ones, which is worse than guessing no change. SrRuO₃'s screening length on BaTiO₃ is 2.1 and 3.4 times two measured ones. An electrode twice as thick moved two stacks' changes by 0.05 eV (14 and 10%). Faces of nearly the same energy can have very different barriers, and the search can miss a lower one. Between HfO₂, Hf₀.₅Zr₀.₅O₂ and ZrO₂ on one electrode, beyond the usual shift between those films, 30% of the barriers differed by over 0.25 eV (14% of their mean), and the worst by 2.5 eV, which can reverse the change on switching. So such a difference may come from the face that was found, and not from the film or electrode."], "members": [{"member": "Al(111)", "note": "Its cell has 28 Å², with an electrode strained by up to 1%. It has doubts on a distorted electrode.", "r²SCAN+rVV10": -0.008}, {"member": "Pt(111)", "note": "Its cell has 28 Å², with an electrode strained by up to 2%.", "r²SCAN+rVV10": -0.013}, {"member": "Ti-ended TiN(111)", "note": "Its cell has 28 Å², with an electrode strained by up to 6%.", "r²SCAN+rVV10": -0.044}]}, {"quantity": "the field along the polarisation, in MV/cm", "methods_and_checks": ["Each is a shorted, periodic stack at 0 K, relaxed in r²SCAN+rVV10 in VASP from one domain, with interfaces that the learned potential PET-MAD proposed. The other methods are single points on that structure. The electrodes are strained onto the film, by amounts and in cells that can differ between members. An alloy is one ordered arrangement. A stack with an electrode of pure Fe, Co or Ni has collinear spin, and any other has no spin, even if it's magnetic. A barrier is the distance from the Fermi level to the film's band edge, extrapolated to its outermost cations along the straight line of the electrostatic potential at its middle's atoms, whose slope is the field. In a polar (001) fluorite that line is fitted with a tail from each face, which falls to 31% a plane, so its field is the one that the middle would have without the faces' distortions. A cubic electrode on a perovskite starts from one registry in both polarities, and otherwise each polarity has its own lowest interfaces. A change in their bonding can outweigh the imperfect screening, and reverse the sign. The barriers' changes on switching also miss our mark. Eight are a mean of 0.7 eV (130%) from measured ones, which is worse than guessing no change. SrRuO₃'s screening length on BaTiO₃ is 2.1 and 3.4 times two measured ones. An electrode twice as thick moved two stacks' changes by 0.05 eV (14 and 10%). Faces of nearly the same energy can have very different barriers, and the search can miss a lower one. Between HfO₂, Hf₀.₅Zr₀.₅O₂ and ZrO₂ on one electrode, beyond the usual shift between those films, 30% of the barriers differed by over 0.25 eV (14% of their mean), and the worst by 2.5 eV, which can reverse the change on switching. So such a difference may come from the face that was found, and not from the film or electrode."], "members": [{"member": "Al(111)", "note": "Its cell has 28 Å², with an electrode strained by up to 1%. It has doubts on a distorted electrode.", "r²SCAN+rVV10": 0.55, "PBEsol": 0.45, "LDA": 0.41, "RPBE": 0.48, "TASK": 0.67}, {"member": "Pt(111)", "note": "Its cell has 28 Å², with an electrode strained by up to 2%.", "r²SCAN+rVV10": 0.87, "PBEsol": 0.82, "LDA": 0.77, "RPBE": 0.82, "TASK": 0.92}, {"member": "Ti-ended TiN(111)", "note": "Its cell has 28 Å², with an electrode strained by up to 6%.", "r²SCAN+rVV10": 2.99, "PBEsol": 2.63, "LDA": 2.55, "RPBE": 2.74, "TASK": 3.27}], "agreement": {"margin": 0.3, "all methods": {"on_each_member's_sign": {"agree": 3, "disagree": 0}, "on_each_pair's_order": {"agree": 2, "disagree": 0, "too_close_to_tell": 1}}, "PBEsol against r²SCAN+rVV10": {"on_each_member's_sign": {"agree": 3, "disagree": 0}, "on_each_pair's_order": {"agree": 3, "disagree": 0}, "mean_difference": -0.17, "mean_absolute_difference_as_percent_of_the_mean_size": 11.6, "mean_absolute_difference_in_changes_between_members_as_percent_of_their_mean_size": 12.7}, "LDA against r²SCAN+rVV10": {"on_each_member's_sign": {"agree": 3, "disagree": 0}, "on_each_pair's_order": {"agree": 3, "disagree": 0}, "mean_difference": -0.227, "mean_absolute_difference_as_percent_of_the_mean_size": 15.4, "mean_absolute_difference_in_changes_between_members_as_percent_of_their_mean_size": 13.9}, "RPBE against r²SCAN+rVV10": {"on_each_member's_sign": {"agree": 3, "disagree": 0}, "on_each_pair's_order": {"agree": 3, "disagree": 0}, "mean_difference": -0.123, "mean_absolute_difference_as_percent_of_the_mean_size": 8.4, "mean_absolute_difference_in_changes_between_members_as_percent_of_their_mean_size": 8.2}, "TASK against r²SCAN+rVV10": {"on_each_member's_sign": {"agree": 3, "disagree": 0}, "on_each_pair's_order": {"agree": 2, "disagree": 0, "too_close_to_tell": 1}, "mean_difference": 0.15, "mean_absolute_difference_as_percent_of_the_mean_size": 10.2, "mean_absolute_difference_in_changes_between_members_as_percent_of_their_mean_size": 9.4}}}]}